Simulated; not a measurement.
{"formula": "CaGeO3", "space_group": "I4_1/a", "property": "point defect", "of": {"defect": "Ho on Ca's site", "site": ["Ca", "8c", 0, 0, 0]}, "method": {"name": "r²SCAN supercell at one k-point, searched from several starting structures in PBEsol, relaxed in VASP, given its energies by single points in our DFT code, corrected for its size, and set against HSE06's band edges, with the 4f electrons of Ho held in the core, as many as Ho³⁺ has", "program": "VASP 6.6.1 for the supercells' structures, with our DFT code for their energies, our DFT code for the band edges and the permittivity, and pydefect 0.10.1 for the correction", "known_error": "This sort of defect wasn't checked systematically, but donors' levels deeper than 0.1 eV were 0.4 eV from measured ones on average, and anion vacancies' 0.6 eV; any level at which the 4f shell of Ho gains or loses an electron is missing, and so is any charge that needs one; formation energies were 0.5 eV off for Schottky and Frenkel pairs, nearly all in halides, and a like calculation of neutral oxygen vacancies was 0.8 eV off. All those tests but the oxygen vacancies' had VASP's energies for the supercells, and not our DFT code's. The cells weren't relaxed again in our DFT code, which would usually change the energies only slightly."}, "notes": ["This Ho has its usual valence at a charge of +1, so at −1 the last electrons may be trapped on the host's atoms beside it. Only the nearest neighbours are listed, so longer bonds may be left out. HSE06 often makes so wide a gap too narrow, by a few tenths of an eV or, in the widest, by over 2 eV, so levels may lie further from one edge or both than is given, and one just inside the true gap may be missed. The edges' error also passes into the formation energies of charged states, and of those with a shallow or localised carrier.", "The remaining notes are on the crystal's structure and ground state.", "The measured crystal that matches it was made under high pressure, and may be only metastable at normal pressure.", "The gap in r²SCAN is typically 20 to 30% too narrow, by our tests."], "caution": "Some of these results are doubtful; see the notes after them.", "values": {"host_band_gap_eV": 4.58, "stable_charges": [1], "further_charges_may_be_stable": true, "transition_levels": [], "formation_energy_with_fermi_level_at_valence_band_top_eV": {"+1": -3.32}, "formation_energy_with_fermi_level_in_mid_gap_eV": -1.04, "growth_for_these_energies": {"favours_the_defect": "most", "chemical_potentials_from_elements_at_0_K_eV": {"Ho": -5.86, "Ca": -4.08}, "in_equilibrium_with": ["elemental Ge", "solid Ca₂GeO₄ from the Materials Project", "solid Ho₂Ge₂O₇ from the Materials Project"]}}, "structure": {"origin_choice": 2, "cell": {"a": 12.519, "c": 12.363}, "sites": [["Ca", "8c", 0, 0, 0], ["Ca", "8e", 0, 0.25, 0.373], ["Ca", "16f", 0.1244, 0.0034, 0.2473], ["Ge", "4a", 0, 0.25, 0.125], ["Ge", "4b", 0, 0.25, 0.625], ["Ge", "8d", 0, 0, 0.5], ["Ge", "16f", 0.1266, 0.0148, 0.7429], ["O", "16f", 0.0305, 0.0666, 0.8292], ["O", "16f", 0.0406, 0.1468, 0.5346], ["O", "16f", 0.0423, 0.4569, 0.3606], ["O", "16f", 0.0677, 0.3332, 0.0331], ["O", "16f", 0.1391, 0.4739, 0.5563], ["O", "16f", 0.1717, 0.0384, 0.0503]], "relaxed_in": "r²SCAN", "starting_structure": "a measured one from the Crystallography Open Database"}, "ground_state": {"method": "r²SCAN", "program": "our DFT code", "energy_above_hull_meV_per_atom": 0, "magnetic_order": "none"}, "notes_on_the_results": {"notes": ["Charges from +1 to −1 were calculated, in a supercell of 80 atoms whose images lie 10.8 Å apart. There, at one mean-value k-point, away from Γ, VASP relaxed 13 defect structures with PBEsol, and then, with r²SCAN, the best at each charge that the defect held. A relaxation stops, often at its first step in the second functional, once it is predicted to gain under 4 meV more in the first or 8 meV in the second, and that gain is counted. One that runs out of steps may have up to 50 meV left. The size correction (after Kumagai and Oba) uses a static permittivity of 10.0 to 10.4 by axis. Of three sites it is on the one that is lowest at a charge of +1, by 0.24 and 0.30 eV in PBEsol. Its other charges were started only there, and on another site its levels may differ.", "Aligned by the mean electrostatic potential, HSE06's valence-band top lies 0.81 eV below r²SCAN's, and its conduction-band bottom 0.34 eV above r²SCAN's, whose gap is 3.42 eV with the supercell's settings. Unless it is said below, a deep level stays put while those edges move, so its depth changes by that edge's shift.", "The formation energies and levels are from single points in our DFT code with r²SCAN, at the same k-point, on the structures that VASP relaxed: the perfect cell's and the defect's at charges of +1 and −1, and also as the trapped electron distorts it. The elements' energies are our DFT code's too, as the chemical potentials are. The structures, the spins and the orbitals that decide which states count are VASP's. So are r²SCAN's own gap and band edges above. Our DFT code holds the 4f electrons of Ho in the core too, with an f projector that was set by agreement with VASP.", "At a charge of +1, it has 6 O at 2.23 Å, where Ca had 6 O at 2.29 Å. At a charge of −1, it has 6 O at 2.20 to 2.23 Å, where Ca had 6 O at 2.29 Å.", "The 4f electrons of Ho are held in the core, so any band edge, level or trapping that they would bring is left out. At a charge of −1 the extra electrons spread widely from each of the search's usual starting structures that settled in PBEsol, whose conduction band lies too low. So four distorted starting structures were relaxed again at a k-point where that band lies 0.61 eV higher. The lowest structure that kept those electrons localised was relaxed in r²SCAN at the usual k-point, and kept them there too.", "At a charge of −1, but for the move of the conduction-band bottom to HSE06's, electrons are bound hardly more deeply than in the perfect crystal, if at all, and may lie on the host. So that charge isn't counted. Whether a charge more negative than +1 is stable isn't known, since that turns on an energy that this method can't give.", "These numbers aren't settled, and are only for information. With the Fermi level at the valence-band top, the formation energy came out at 5.27 eV at a charge of −1. Counted from the valence-band top, the runs put the level (+1/−1) at 4.30 eV.", "O₂ is taken as no richer than at 1000 K and 1 bar, and all else is at 0 K. With the Fermi level less than 3.32 eV above the valence-band top its energy is below zero, so it would form until it had pushed the Fermi level back."]}, "run_times": {"this_property": ["Our DFT code, r²SCAN single point (80 atoms, 16 k-points): 16 s on 16 vCPUs (AMD EPYC).", "Our DFT code, HSE06 single point (80 atoms, 4 k-points): 3.2 min on 32 vCPUs (AMD EPYC).", "Our DFT code, r²SCAN single point with band energies (80 atoms, 3×3×3 k-mesh, bands at 4 k-points): 24 s on 16 vCPUs (AMD EPYC).", "Our DFT code, r²SCAN DFPT Γ-point phonons, permittivity and Born charges with their ground state (80 atoms, 16 k-points, further k-points of its own for the field's response): 5.7 min on 16 vCPUs (AMD EPYC).", "pydefect, finite-size charge corrections, 18 runs: 2 to 3 s each on 4 vCPUs, summing to 37 s.", "Our DFT code, r²SCAN single point, 3 runs (80 atoms, 1 k-point, charged cell): 8 s each on 16 vCPUs (Intel Xeon), summing to 24 s.", "Our DFT code, r²SCAN single point (80 atoms, 1 k-point): 21 s on 4 vCPUs (Intel Xeon).", "Our DFT code, r²SCAN single point with band energies (80 atoms, 3×3×3 k-mesh, bands at 11 k-points): 76 s on 4 vCPUs (Intel Xeon).", "Its runs, timed or not, include those on the perfect crystal, and any on an element, but not those behind its hull of competing phases."]}}